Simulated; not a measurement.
{"formula": "BiNiPtO6", "space_group": "P4_2nm", "property": "magnetic ordering temperature, exchange couplings and magnons", "method": {"name": "r²SCAN+U (U = 2.4 eV on Ni) fit to collinear orders' energies, with a classical Monte Carlo", "program": "The DFT code and UppASD 6.0.2", "known_error": "On oxides and fluorides with a U it was mostly too low, and came within a quarter of the measured ordering temperature for 7 of 9 in our first test but only 1 of 11 in a second, where it gave 0.1 to 2 times the measured one, and it was far too high for a ferromagnetic iodide."}, "notes": ["The couplings are from the energies of collinear orders, with the relaxed crystal held. 21 runs were made, in cells of up to 36 atoms. The k-meshes have 90 to 192 points.", "The Curie–Weiss temperature is much rougher than an ordering temperature, and can have the wrong sign where couplings compete.", "A coupling's neighbours are the number of such pairs that an atom of its first site has, on average.", "With a U the couplings and magnons may still be too strong. Classical spins order too low, which can hide that in the temperature.", "The values leave out spin–orbit coupling.", "The remaining notes are on the crystal's structure and ground state.", "In our tests on oxides of divalent Mn or Ni, the gap in r²SCAN with a U was mostly too narrow, by up to 1.8 eV.", "r²SCAN+U can choose the wrong magnetic order, or give one to a crystal that really has none."], "caution": "Some of these results are doubtful; see the notes after them.", "structure": {"cell": {"a": 4.673, "c": 9.587}, "sites": [["Bi", "2a", 0, 0, 0], ["Ni", "2a", 0, 0, 0.3327], ["Pt", "2a", 0, 0, 0.6681], ["O", "4c", 0.182, 0.182, 0.5031], ["O", "4c", 0.195, 0.195, 0.8241], ["O", "4c", 0.2052, 0.2052, 0.1737]], "relaxed_in": "r²SCAN+U (U = 2.4 eV on Ni)", "starting_structure": "a calculated one from the Alexandria database"}, "values": {"neel_temperature_K": 71, "mean_field_temperature_K": 117, "curie_weiss_temperature_K": -66, "model_keeps_the_order": true, "magnon_bandwidth_meV": 190, "fastest_magnon_speed_km_per_s": 4.9, "slowest_magnon_speed_km_per_s": 3.3, "mean_spins_with_what_they_induce_μB": {"Ni": 2.6, "Pt": 0.4}, "chief_couplings": [{"pair": "Ni–Pt", "distance_Å": 3.22, "neighbours": 1, "spins": "parallel", "J_meV": 4.2}, {"pair": "Ni–Pt", "distance_Å": 3.66, "neighbours": 2, "spins": "parallel", "J_meV": 10.5}, {"pair": "Ni–Pt", "distance_Å": 3.66, "neighbours": 2, "spins": "opposed", "J_meV": 2.5}, {"pair": "Ni–Pt", "distance_Å": 5.67, "neighbours": 4, "spins": "opposed", "J_meV": -0.3}, {"pair": "Ni–Pt", "distance_Å": 7.35, "neighbours": 2, "spins": "parallel", "J_meV": -0.6}, {"pair": "Ni–Ni", "distance_Å": 4.67, "neighbours": 4, "spins": "opposed", "J_meV": -1.7}, {"pair": "Ni–Ni", "distance_Å": 5.82, "neighbours": 4, "spins": "opposed", "J_meV": -3.1}, {"pair": "Ni–Ni", "distance_Å": 5.82, "neighbours": 4, "spins": "parallel", "J_meV": -0.5}, {"pair": "Ni–Ni", "distance_Å": 6.61, "neighbours": 2, "spins": "parallel", "J_meV": -3.0}, {"pair": "Pt–Pt", "distance_Å": 4.67, "neighbours": 4, "spins": "opposed", "J_meV": -1.4}, {"pair": "Pt–Pt", "distance_Å": 5.82, "neighbours": 4, "spins": "parallel", "J_meV": 2.8}, {"pair": "Pt–Pt", "distance_Å": 5.82, "neighbours": 4, "spins": "opposed", "J_meV": 1.9}]}, "ground_state": {"method": "r²SCAN+U", "program": "dft", "energy_above_hull_meV_per_atom": 62, "magnetic_order": "antiferromagnetic"}, "notes_on_the_results": {"notes": ["They are fitted to E = −Σ J e·e over pairs of unit vectors, so a positive J favours parallel spins. There are 14 couplings, out to 7.3 Å, which take in those of longer bonds. Of the couplings, 2 are too small to tell from none, and taken as none. The fit has no separate term for 3 bonds within that reach, the shortest at 6.61 Å, so their couplings are either missing or taken in by others. The fit misses the energies by 0.65 meV per spin, where those energies span 33 meV per spin. So large a misfit could hide weak couplings that matter, so the results are rough. In this method it is a metal, whose couplings can reach much further than these cells show, so the fit is rougher than an insulator's.", "All of one atom's couplings add up to: Ni +30.9, Pt +29.6 meV. In such a sum each counts as positive where it favours this order. In the model, parallel spins lie 4.8 meV per spin above this order, with the structure held.", "In the model this order is stable against every small turn, so no spiral, canting or other order lies lower.", "Pairs with the small moments of Pt carry 77% of the couplings. Such moments change their size as they turn, which the model leaves out, so the temperatures are rough. Couplings that oppose this order cancel 32% of those that favour it. The Monte Carlo's figure is sensitive to errors in that share.", "The magnons are from linear spin-wave theory without anisotropy. The higher magnons would be broadened by the electrons' spin flips.", "With the same couplings, quantum spins that all had one S would have mean-field and Curie–Weiss temperatures (S + 1)/S times as large as these classical ones. But the model's moments differ in size, and if the real spins do too, no such factor holds.", "The remaining notes are on the crystal's structure and ground state.", "The ground state's band edges weren't searched for again with spin–orbit coupling, so its gap with that may be too wide."]}, "run_times": {"this_property": ["r²SCAN+U single point, 19 runs (spin-polarised): from 19 s (18 atoms, 192 k-points) to 1.9 min (36 atoms, 90 k-points) on 16 vCPUs (AMD EPYC), summing to 13 min.", "r²SCAN+U single point, 2 runs (18 atoms, 192 k-points, spin-polarised): 55 to 58 s each on 4 vCPUs (Intel Xeon).", "UppASD, classical Heisenberg Monte Carlo temperature scan with the model's ground state and spin waves (8 spins and 96 couplings per cell, supercells of some thousands of spins): 18 s on 16 vCPUs (Intel Xeon).", "Together these used 3.7 vCPU-hours."]}}